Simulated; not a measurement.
{"film": "amorphous In–Ga–Zn oxide (In:Ga:Zn = 1:1:4)", "defect": "one added H", "method": "Plane-wave PAW DFT in VASP 6.6.1, with the potentials In_d, Ga_d_GW, Zn, O and H, at 450 eV, in a periodic amorphous cell of about 72 metal atoms, made self-consistent at the one k-point (¼, ¼, ¼). Each run begins with a rough one in PBEsol, which in a charged cell gives a BRMIX warning, as it starts from neutral atoms. Every run is a single point at a structure that r²SCAN relaxed in our DFT code, in a cell that a learned potential had quenched. A defect's structure is a minimum from a search about one site. It needn't be the lowest there, nor its charge the stable one. The cell has one defect for about 100 O, and a uniform background cancels any charge. Its O are matched to the perfect film's by the least movement, which also names any vacant site, and a distance from the defect is from the nearest of that site and its H. r²SCAN and LAK are meta-GGAs, and HSE06 is a screened hybrid. A shift is a core electron's binding energy, as XPS sees it, less its element's mean in the perfect cell. An initial-state shift has no hole, and is that of the depth of r²SCAN's 1s level, for the metals too. A shift with the hole comes from the cost in total energy of taking an electron from one atom's O 1s, In 3d, Ga 2p or Zn 2p shell and out of the cell, while the valence electrons relax, without spin, and the atoms and the other core electrons are held. That cost less the 1s level's depth is set against its mean over eight O, or two atoms of that metal, drawn at random from the perfect cell, and the difference is added to the initial-state shift. A defect's cell is aligned with the perfect one on the levels of the half of the atoms that lie furthest from the defect. The atoms described are any hydroxyl's O, the nearest metal to any H on metal and, where electrons are trapped, the nearby metal or pair of metals whose spheres gain most s electrons in r²SCAN. Beside an H, those must also match the metals that hold the electrons in our DFT code. If that leaves no O or no metal, the most changed one is added, which is that within 4 Å whose 1s level the defect moves most, up or down. In, Ga and Zn count as bonded to O within 2.65, 2.35 and 2.5 Å, and to H within 2.45, 2.2 and 2.25, and H to O within 1.3.", "film's_making": "The film is modelled by 6 cubic, periodic and stoichiometric cells of 156 atoms, with no surface and no hydrogen of their own. A learned potential cooled each from a melt, at 10 K/ps from 1,900 to 700 K, at no pressure. 2 more of this film's cells were dropped for beginning to crystallise. r²SCAN relaxed the cells to zero pressure, though a cube keeps a shear stress of about 1 GPa, and aged them: it put a vacancy (neutral, and +2) or a proton at each O, or a hydride beside each metal atom, relaxed, undid that and relaxed again, and kept any form that was over 0.04 eV lower with no O–O or metal–metal bond. A wider search can still find lower ones. A sputtered or ALD film isn't made so, and its structure may differ.", "known_errors": "An initial-state shift can have the wrong sign beside a defect: in our first 450 or so defects, r²SCAN's hole added 0.4 to 1.0 eV at a hydroxyl, and took 0.3 to 1.0 eV from a metal with trapped electrons, 0.2 ± 0.1 from a hydride's metal and 0.1 ± 0.2 from an O beside a vacancy. Beside a charged defect that was alone, with no free carriers, the shifts would be roughly 0.2 eV higher for each positive charge and lower for each negative one, which can be 100% of them, and that isn't added. The few drawn atoms leave the zero of the shifts with a hole unsure by about 0.04 eV, or 8% of a shift of 0.5 eV. In five defects' cells, a cutoff of 600 eV or four k-points moved r²SCAN's shifts by at most 0.01 eV, or 2% of their mean size. Between gases, such shifts were within about 5% of those of PySCF with all electrons, though each metal had only two or three gases. No larger cell was tried, and no second code has repeated a film.", "lab_check": "Against hydroxyls' measured O 1s shifts in eight crystalline hydroxides and oxyhydroxides, r²SCAN's were 14% (0.16 eV) off on average, mostly too small, which passes our bar of 25%. LAK's and HSE06's were 12% off. In amorphous InGaZnO₄, ZnGa₂O₄ and ZnAl₂O₄, seven separations of O 1s from a metal's line, less the same in that metal's own oxide, were 92% (0.23 eV) off in r²SCAN, which misses that bar, though the sources themselves scatter by 0.1 to 0.3 eV. The shifts of metal–metal bonds in GaSe and InSe had the right sign and were 33% too small, but are too few for a test. No shift at a vacancy or a hydride was checked.", "series": "XPS shifts: added H atoms in amorphous In–Ga–Zn oxide (In:Ga:Zn = 1:1:4)", "cell": {"name": "cell 4, site 125", "atoms_with_no_defect": "In12 Ga12 Zn48 O84", "side_Å": 12.52, "film's_density_g/cm³": 5.7}, "charge": "−1", "hydrogen_is": "H on metal", "atoms_within_4_Å_of_the_defect_or_described_below,_by_their_numbers_in_this_cell,_xyz_in_Å": "H 156: 0.00 0.00 0.00; Zn 69: 0.62 -0.09 -1.52; Zn 67: -0.14 -1.32 1.19; O 141: 1.54 1.50 1.25; O 94: -1.48 -2.09 -0.11; O 137: 2.47 -0.74 -1.00; O 79: -1.97 0.14 1.95; O 125: -2.49 1.12 -0.83; In 5: -1.82 1.97 1.02; Zn 65: -2.79 -0.78 -0.69; O 76: 1.18 1.69 -2.27; O 75: -0.26 -1.43 -2.75; O 99: 1.42 -2.63 1.19; In 8: 3.18 0.25 0.90; In 7: 1.45 3.00 -0.20; Ga 12: -0.93 -2.85 -1.67; O 132: -0.71 3.39 0.03; O 139: -0.15 -1.25 3.23; Zn 54: 2.10 -2.74 -0.64; Zn 43: -1.12 0.58 3.68; Zn 44: -2.39 1.77 -2.66", "about_this_form": ["This form came from a search for H on metal, which usually isn't the lowest at this charge: in r²SCAN a hydroxyl beside a metal–metal bond is often lower."], "atoms": [{"line": "O 1s of atom 94", "is": "the most changed O within 4 Å", "neighbours_(and_how_many_O_each_metal_has)": "Ga at 1.82 Å (4 O), Zn at 1.94 Å (4 O), Zn at 2.02 Å (4 O)", "from_the_defect_Å": 2.57, "in_the_perfect_film": "Ga at 1.90 Å (4 O), Zn at 2.01 Å (4 O), Zn at 2.03 Å (5 O), Zn at 2.08 Å (4 O)", "moved_from_there_Å": 1.32, "initial-state_shift_in_r²SCAN_eV": -0.57, "of_which_the_change_from_the_perfect_film_eV": -0.85, "shift_with_the_hole_eV": {"r²SCAN": -0.48, "LAK": -0.48, "HSE06": -0.5}}, {"line": "Zn 2p of atom 69", "is": "the nearest metal to an H on metal", "neighbours": "O at 2.00, 2.02 and 2.03 Å; H at 1.64 Å; nearest metal Zn at 3.08 Å", "from_the_defect_Å": 1.64, "in_the_perfect_film": "O at 1.95, 2.01, 2.02 and 2.02 Å; nearest metal Ga at 2.80 Å", "moved_from_there_Å": 0.2, "initial-state_shift_in_r²SCAN_eV": 0.58, "of_which_the_change_from_the_perfect_film_eV": 0.14, "shift_with_the_hole_eV": {"r²SCAN": 0.32, "LAK": 0.32, "HSE06": 0.31}}], "other_atoms_within_4_Å": {"columns": "the atom (and its neighbours), its distance from the defect in Å, its initial-state shift in r²SCAN, and the change in that from the perfect film, in eV", "rows": ["Zn 67 (4 O and 1 H, was 5 O) 1.78 0.24 -0.03", "O 141 (In3, was In3Zn) 2.49 -0.39 -0.59", "O 137 (InZn3) 2.76 0.18 -0.10", "O 79 (InGaZn2) 2.77 -0.14 -0.09", "O 125 (InZn3) 2.85 -0.14 0.10", "In 5 (5 O) 2.87 -0.30 0.12", "Zn 65 (4 O) 2.97 -0.40 -0.37", "O 76 (In2GaZn) 3.06 0.26 -0.23", "O 75 (Ga2Zn) 3.11 0.24 0.14", "O 99 (Zn4) 3.22 -0.25 0.05", "In 8 (5 O, was 6 O) 3.31 0.24 -0.14", "In 7 (6 O) 3.34 0.19 -0.12", "Ga 12 (4 O) 3.43 -0.14 -0.34", "O 132 (In3Zn) 3.46 0.06 0.04", "O 139 (InZn3) 3.47 -0.34 -0.04", "Zn 54 (4 O) 3.51 -0.24 -0.06", "Zn 43 (5 O) 3.89 -0.35 -0.03", "Zn 44 (4 O) 3.99 -0.10 0.11"]}, "initial-state_shifts_in_r²SCAN_of_the_cell's_84_O": {"mean_change_from_the_perfect_film_of_the_10_within_4_Å_eV": -0.16, "greatest_eV": {"here": 1.39, "at_the_same_sites_in_the_perfect_film": 1.42}, "number_over_+0.8_eV": {"here": 1, "at_the_same_sites_in_the_perfect_film": 3}}, "rough_addition_to_the_shifts_beside_the_defect_if_it_were_alone,_with_no_background_or_free_carriers,_as_a_point_charge_in_the_film's_calculated_static_permittivity_eV": -0.22, "mean_seconds_for_one_hole_on_16_vCPUs,_with_the_last_two_starting_from_r²SCAN's_orbitals": {"the start in PBEsol": 196, "r²SCAN": 337, "LAK": 342, "HSE06": 2094}, "run_times": ["r²SCAN ground state, with core levels and field gradients, in VASP, 2 runs (156 to 157 atoms): 550 to 666 s each on 16 vCPUs (AMD EPYC, Intel Xeon).", "single points with a core hole in r²SCAN, then LAK, then HSE06, in VASP, 2 runs (157 atoms): 2,712 to 3,228 s each on 16 vCPUs (AMD EPYC, Intel Xeon).", "LAK ground state, with core levels and field gradients, in VASP (157 atoms): 717 s on 16 vCPUs (AMD EPYC).", "HSE06 ground state, with core levels and field gradients, in VASP (157 atoms): 2,619 s on 16 vCPUs (Intel Xeon)."]}